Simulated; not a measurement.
{"formula": "VNi7As2", "space_group": "I4/mmm", "property": "orbital make-up of the electronic states", "method": {"name": "r²SCAN, with Löwdin's projections of the states", "program": "our DFT code", "known_error": "In our tests on 61 crystals, our DFT code and VASP agreed within 0.05 eV on a centre and 1 point on a share nine times in ten, but another choice of orbitals often changes a share by 10 to 60% of itself, and typically moves a centre by 0.1 eV, or by 0.3 for an early metal's d and 0.7 for a metal's p."}, "notes": ["Our DFT code projects the states on free atoms' orbitals, made orthogonal by Löwdin's method, and our own script averages over energy, so counts and shares are approximate.", "A shell's centre is the mean energy of the middle 80% of its filled states, over all its element's atoms, and its marks are the means around their 10% and 90% points. Its count includes its share of the bonds, so a formally empty shell has one too.", "Energies are from the Fermi level, and states are counted down to −12 eV, or −17 for V 3d, As 4s and As 4p. A shell may have gaps between its marks, so its centre is a mean and needn't be a level. Weight in a distant band can pull a mark far out, and the centre too.", "Densities of states are of both spins, and are converged to about 5%, except beside narrow peaks and in dips. Those at the Fermi level are averaged over about 0.1 eV, so beside a steep edge they take in its tail.", "The rest of the states lies in shells that aren't named, such as most elements' outer s, or in no orbital, as between the atoms. Most metals' empty p shells aren't projected on, so their neighbours' counts and shares take in part of that weight.", "The remaining notes are on the crystal's structure and ground state.", "r²SCAN can give a metal moments that are too large, or that the real one lacks, and can choose the wrong order."], "caution": "The crystal's structure or ground state is in some doubt; see the notes after the results.", "structure": {"cell": {"a": 3.58, "c": 19.198}, "sites": [["V", "2a", 0, 0, 0], ["Ni", "2b", 0, 0, 0.5], ["Ni", "4d", 0, 0.5, 0.25], ["Ni", "8g", 0, 0.5, 0.0903], ["As", "4e", 0, 0, 0.3293]], "relaxed_in": "r²SCAN", "starting_structure": "a calculated one from the Alexandria database"}, "values": {"filled_shells": {"V 3d": {"electrons_per_atom": 3.9, "centre_eV": -2.82, "lower_mark_eV": -4.7, "upper_mark_eV": -0.5}, "Ni 3d": {"electrons_per_atom": 8.8, "centre_eV": -2.5, "lower_mark_eV": -4.3, "upper_mark_eV": -1.2}, "As 4s": {"electrons_per_atom": 1.6, "centre_eV": -12.81, "lower_mark_eV": -13.7, "upper_mark_eV": -7.5}, "As 4p": {"electrons_per_atom": 3.9, "centre_eV": -5.32, "lower_mark_eV": -7.2, "upper_mark_eV": -2.0}}, "states_at_the_fermi_level_per_eV_per_atom": 0.62, "mean_states_per_eV_per_atom_in_ranges_from_the_fermi_level": {"−1.5 to 0 eV": 0.78, "−0.3 to 0 eV": 0.38, "0 to 0.3 eV": 0.91, "0 to 1.5 eV": 0.85}, "shares_at_the_fermi_level_percent": {"Ni 3d": 57, "V 3d": 22, "As 4p": 12, "As 4s": 1, "the rest": 8}, "states_at_the_fermi_level_per_eV_per_atom_of_its_element": {"V 3d": 1.4, "Ni 3d": 0.51, "As 4s": 0.037, "As 4p": 0.36}}, "ground_state": {"method": "r²SCAN", "program": "our DFT code", "energy_above_hull_meV_per_atom": 49, "magnetic_order": "antiferromagnetic", "kind_of_order_is_decided_in_this_method": false}, "notes_on_the_results": {"notes": ["Within 1.5 eV of the Fermi level the density of states, per eV and atom and averaged over about 0.1 eV, is highest (2.15) at the lower end of that range. Within 1.5 eV of the Fermi level it is lowest (0.26) at −0.35 eV.", "The remaining notes are on the crystal's structure and ground state.", "The magnetic order is undecided, since the lowest states are too close to rank with confidence."]}, "run_times": {"this_property": ["Our DFT code, r²SCAN single point with density of states (20 atoms, 300 k-points, 1,296-point k-mesh for the density of states, spin-polarised): 1.9 min on 16 vCPUs (AMD EPYC)."]}}